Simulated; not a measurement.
{"formula": "Zr2Sb", "space_group": "I4/mmm", "property": "shifts of the vibrations at Γ with pressure", "method": {"name": "harmonic modes at Γ, from force constants by perturbation theory in r²SCAN, in cells with 2% less and more volume, with the shape and atoms relaxed", "program": "The DFT code, with our own scripts for the modes and their slopes", "known_error": "In our only test on a metal, Sb, the slope was nearly twice the measured one, while in 14 insulators without moments, half of 62 measured slopes, all under 10 cm⁻¹ per GPa, were met within 0.4."}, "notes": ["A Grüneisen parameter is −d ln ν/d ln V, and a slope is that times the frequency over the bulk modulus, both at zero pressure and 0 K.", "In our tests, two codes' Grüneisen parameters differed by up to 0.15 for lines above 170 cm⁻¹, and mostly by up to 0.4 for those from 90 to 150, and none under 90 was compared. For a line near 90 cm⁻¹ that pressure softens fast, they were −5.9 and −4.4.", "The k-points can move a metal's low modes far: in our tests a denser mesh raised one by half in one metal, and made a large imaginary one real in another.", "The values leave out spin–orbit coupling."], "caution": "Some of these results are doubtful; see the notes after them.", "values": {"highest_mode_slope_cm-1_per_GPa": 2.5, "highest_mode_gruneisen_parameter": 1.09, "least_gruneisen_parameter_of_modes_from_50_cm-1": 1.09, "modes": [{"frequency_cm-1": 77, "symmetry": "Eg", "allowed_in": "Raman", "gruneisen_parameter": 1.1, "slope_cm-1_per_GPa": 0.8, "kinetic_energy_and_motion": "Zr 54%, Sb 46%"}, {"frequency_cm-1": 129, "symmetry": "Eu", "allowed_in": "infrared", "gruneisen_parameter": 1.2, "slope_cm-1_per_GPa": 1.4, "kinetic_energy_and_motion": "Zr 87%"}, {"frequency_cm-1": 132, "symmetry": "A1g", "allowed_in": "Raman", "gruneisen_parameter": 1.3, "slope_cm-1_per_GPa": 1.5, "kinetic_energy_and_motion": "Zr 50%, Sb 50%"}, {"frequency_cm-1": 161, "symmetry": "B2u", "allowed_in": "neither Raman nor infrared", "gruneisen_parameter": 1.4, "slope_cm-1_per_GPa": 2.0, "kinetic_energy_and_motion": "Zr 100%"}, {"frequency_cm-1": 164, "symmetry": "A2u", "allowed_in": "infrared", "gruneisen_parameter": 1.9, "slope_cm-1_per_GPa": 2.8, "kinetic_energy_and_motion": "Zr 98%"}, {"frequency_cm-1": 177, "symmetry": "Eg", "allowed_in": "Raman", "gruneisen_parameter": 2.22, "slope_cm-1_per_GPa": 3.5, "kinetic_energy_and_motion": "Sb 54%, Zr 46%; stretches Zr–Sb"}, {"frequency_cm-1": 178, "symmetry": "A1g", "allowed_in": "Raman", "gruneisen_parameter": 2.02, "slope_cm-1_per_GPa": 3.2, "kinetic_energy_and_motion": "Sb 50%, Zr 50%; stretches Zr–Sb"}, {"frequency_cm-1": 192, "symmetry": "Eu", "allowed_in": "infrared", "gruneisen_parameter": 1.74, "slope_cm-1_per_GPa": 3.0, "kinetic_energy_and_motion": "Zr 56%, Sb 44%; stretches Zr–Sb"}, {"frequency_cm-1": 206, "symmetry": "A2u", "allowed_in": "infrared", "gruneisen_parameter": 1.65, "slope_cm-1_per_GPa": 3.0, "kinetic_energy_and_motion": "Sb 58%, Zr 42%; stretches Zr–Sb"}, {"frequency_cm-1": 264, "symmetry": "Eu", "allowed_in": "infrared", "gruneisen_parameter": 1.09, "slope_cm-1_per_GPa": 2.5, "kinetic_energy_and_motion": "Zr 97%"}], "bulk_modulus_GPa": 113, "percent_change_of_axes_for_1_percent_of_volume": {"a": 0.37, "c": 0.27}}, "structure": {"cell": {"a": 4.134, "c": 15.932}, "sites": [["Zr", "4c", 0, 0.5, 0], ["Zr", "4e", 0, 0, 0.177], ["Sb", "4e", 0, 0, 0.3615]], "relaxed_in": "r²SCAN", "starting_structure": "a calculated one from the Materials Project"}, "ground_state": {"method": "r²SCAN", "program": "dft", "energy_above_hull_meV_per_atom": 0, "magnetic_order": "none"}, "notes_on_the_results": {"notes": ["If it's really a metal, free electrons largely hide the infrared lines.", "A separate calculation of its harmonic spectrum, by frozen waves, found no imaginary mode at its own wavevectors."]}, "run_times": {"this_property": ["r²SCAN relaxation in a fixed cell, 5 runs (6 atoms, 800 k-points): from 6 s (1 step) to 17 s (3 steps) on 16 vCPUs (Intel Xeon), summing to 56 s.", "r²SCAN DFPT Γ-point phonons with their ground state, 3 runs (6 atoms, 800 k-points): 12 to 13 min each on 16 vCPUs (Intel Xeon), summing to 37 min.", "Together these used 10 vCPU-hours."]}}